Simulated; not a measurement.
{"formula": "ZnWO4", "space_group": "P2/c", "property": "the electronic and static permittivities, Born charges and optical vibrations at Γ", "method": {"name": "the dielectric response, starting from the crystal as relaxed in r²SCANh", "program": "our DFT code", "run_in": "r²SCANh", "as_run": ["Our DFT code calculated the response to a field and the vibrations at Γ by perturbation theory in r²SCANh, for the relaxed crystal. The force constants come from a coarser k-mesh than usual, and are corrected by the change that r²SCAN shows between the two."], "by_quantity": ["birefringence: r²SCANh, of the electrons alone, at long wavelengths; in size", "refractive index: r²SCANh, of the electrons alone, at long wavelengths"], "in_general": "Perturbation theory gives the electronic permittivity and, except in most magnets, the Born charges. Where it can't take the ground state's functional, another stands in. Harmonic vibrations give the ions' part. Against measurements, r²SCAN's electronic permittivity was typically 5% off (HSE06's 2%), at worst 31% high or 66% low, and the top frequency 3%. Across 120 crystals, r²SCAN's static permittivity was typically 4% off below 20, and 21% above. Our DFT code gives the electrons' response and force constants. A repeat uses VASP. Our own scripts take slopes where runs give only forces or Berry phases, impose symmetry and sum rules, find the modes, and apply Gonze and Lee's formulas."}, "notes": ["Our DFT code calculated the response to a field and the vibrations at Γ by perturbation theory in r²SCANh, for the relaxed crystal. The force constants come from a coarser k-mesh than usual, and are corrected by the change that r²SCAN shows between the two."], "structure": {"cell": {"a": 4.669, "b": 5.712, "c": 4.901, "beta": 90.59}, "sites": [["Zn", "2e", 0, 0.1801, 0.25], ["W", "2f", 0.5, 0.6831, 0.25], ["O", "4g", 0.2443, 0.1244, 0.5974], ["O", "4g", 0.2838, 0.3942, 0.0632]], "relaxed_in": "r²SCANh", "starting_structure": "a measured one from the Crystallography Open Database"}, "values": {"electronic_permittivity": 4.6, "static_permittivity": 17.3, "refractive_index": 2.146, "birefringence": 0.148, "lowest_optical_vibration_at_Γ_in_cm⁻¹": 88, "highest_vibration_at_Γ_without_the_longitudinal_shift_in_cm⁻¹": 922, "highest_vibration_at_Γ_with_the_longitudinal_shift_in_cm⁻¹": 922}, "notes_on_the_results": {"notes": ["Electronic permittivity ε∞, with the ions held: 4.36 along b, and from 4.45 to 5.00 in the plane of a and c, with a mean of 4.60. Well below the gap and above the vibrations, the mean gives a refractive index of 2.146, and the birefringence is 0.148.", "Born charges in e, as means over directions: Zn +2.87 (principal values +2.61, +2.63 and +3.35), W +6.21 (principal values +5.21, +5.86 and +7.55), O1 −2.18 (principal values −4.13, −1.40 and −1.02), O2 −2.36 (principal values −3.82, −2.22 and −1.02).", "Static permittivity, with the ions free and the cell held: 13.8 along b, and from 16.8 to 21.2 in the plane of a and c, with a mean of 17.3. Of the 12.7 that the ions add to the mean, 3.26 comes from the vibration at 244 cm⁻¹ (kinetic energy 83% O and 15% W), 1.96 from that at 144 cm⁻¹ (51% Zn, 37% O and 11% W) and 1.48 from that at 157 cm⁻¹ (79% Zn and 15% W). The polar vibrations' mean frequency, weighted by what each adds and taken over inverse squares, is 213 cm⁻¹.", "Optical vibrations at Γ, without the longitudinal shift, run from 88 to 922 cm⁻¹, and number 33. The lowest one's kinetic energy is 77% W and 16% Zn, and the highest one's 97% O. With the field that a long polar wave brings, the polar vibrations reach 919 cm⁻¹ at most, so the highest frequency is still the 922 of one that isn't polar."]}, "run_times": {"this_calculation": ["Our DFT code, r²SCANh DFPT Γ-point phonons with their ground state (12 atoms, 36 k-points): 26 min on 16 vCPUs (Intel Xeon).", "Our DFT code, r²SCAN DFPT Γ-point phonons with their ground state, 2 runs (12 atoms): 54 s (36 k-points) and 94 s (72 k-points) on 16 vCPUs (Intel Xeon).", "Our DFT code, r²SCANh single point (12 atoms, 3×3×3 k-mesh): 13 s on 16 vCPUs (Intel Xeon).", "Our DFT code, r²SCANh DFPT permittivity and Born charges with their ground state, 2 runs (12 atoms): 2.2 min (3×3×3 k-mesh) and 4.8 min (72 k-points) on 16 vCPUs.", "Together these used 9.4 vCPU-hours."]}}